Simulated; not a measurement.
{"formula": "Sc2Zn15In2", "space_group": "R-3m", "property": "electric field gradients and quadrupole couplings", "method": {"name": "r²SCAN", "program": "dft", "known_error": "In our tests on 74 crystals, 83 quadrupole couplings of various elements lay typically 10% from the measured ones, and within 25% four times in five, though small ones can be far off."}, "notes": ["The gradients are for atoms at rest. Vzz is the tensor's principal value of largest size. A coupling is the size of eQVzz/h, for the isotope's tabulated quadrupole moment Q (Stone, IAEA, INDC(NDS)-0833, 2021). A site's number counts its element's sites in the structure's order.", "Spin–orbit coupling is left out, which can move the gradients at and beside In. In our tests it moved some heavy elements' by next to nothing, and Bi's in Bi₂Se₃ by over half."], "caution": "Some of these results are doubtful; see the notes after them.", "values": {"sites": {"Sc": {"Vzz_1e21_V_per_m2": 0.62, "asymmetry": 0.0, "isotope": "45Sc", "quadrupole_coupling_size_MHz": 3.31, "highest_NQR_line_MHz": 0.71}, "Zn1": {"Vzz_1e21_V_per_m2": -1.68, "asymmetry": 0.75, "isotope": "67Zn", "quadrupole_coupling_size_MHz": 4.95, "highest_NQR_line_MHz": 1.37}, "Zn2": {"Vzz_1e21_V_per_m2": 3.73, "asymmetry": 0.14, "isotope": "67Zn", "quadrupole_coupling_size_MHz": 11.0, "highest_NQR_line_MHz": 3.28}, "Zn3": {"Vzz_1e21_V_per_m2": -0.9, "asymmetry": 0.35, "isotope": "67Zn", "quadrupole_coupling_size_MHz": 2.65, "highest_NQR_line_MHz": 0.777}, "In": {"Vzz_1e21_V_per_m2": -8.6, "asymmetry": 0.0, "Vzz_axis": "along c (towards a neighbouring In)", "isotope": "115In", "quadrupole_coupling_size_MHz": 160, "highest_NQR_line_MHz": 26.7}}}, "structure": {"cell": {"a": 9.009, "c": 12.895}, "sites": [["Sc", "6c", 0, 0, 0.3455], ["Zn", "9d", 0.5, 0, 0.5], ["Zn", "18f", 0.3202, 0, 0], ["Zn", "18h", 0.1574, 0.8426, 0.4915], ["In", "6c", 0, 0, 0.1075]], "relaxed_in": "r²SCAN", "starting_structure": "a guess, made by putting other elements into a known structure and scaling its cell"}, "ground_state": {"method": "r²SCAN", "program": "dft", "energy_above_hull_meV_per_atom": 38, "magnetic_order": "none"}, "notes_on_the_results": {"notes": ["By Löwdin's projections, In's p orbital along the axis of Vzz holds 1.06 electrons, and the two across it 1.15 each on average. These counts move charge from anions to cations, so they compare only between sites with like neighbours, and to about 0.03 electron. In our tests an imbalance of under 0.2 electron followed the gradient poorly.", "At Sc, Zn1, Zn2 and Zn3, a coarser mesh of k-points may change the gradient by up to a quarter, or by 0.04 × 10²¹ V/m² where it is small."]}, "run_times": {"this_property": ["r²SCAN single point with electric field gradients, 2 runs (19 atoms): 21 s (400 k-points) and 41 s (720 k-points) on 16 vCPUs (Intel Xeon).", "r²SCAN single point (19 atoms, 400 k-points): 21 s on 16 vCPUs (Intel Xeon).", "Together these used 22 vCPU-minutes."]}}